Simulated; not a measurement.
{"material": "Im-3m Nb(110) on P2₁/m MoTe₂(001)", "family": "joints between two conductors", "design": {"substrate": "MoTe2 P2_1/m", "film": "Nb", "fit": 1}, "method": "One abrupt interface between two stoichiometric slabs in vacuum, at 0 K, with the film strained to the substrate. Indices are on the axes of each space group's standard setting. Each crystal was relaxed beforehand in r²SCAN+rVV10 in VASP. The learned potential PET-MAD ranked its faces and endings, and with D3 chose the arrangement, and but for magnetic metals and some other magnets set the film's thinning and inner displacements and each slab's far face, which DFT holds as they are. r²SCAN+rVV10 in our DFT code (PAW, 480 eV, dipole correction) relaxed up to 6 Å on each side of the interface, and the same atoms of each slab alone, for up to three pairs of endings. The values are those of the pair with the highest work of separation less the cost of its two cuts, which is the potential's less what the bare slabs gain in DFT.", "check_against_measurements": {"summary": "The works were compared with published values for 30 pairs. The 6 pairs of solid elements, whose values rest on estimated surface energies, were 0.27 J/m² off (root mean square), but the 24 of a metal on a carbide, nitride or boride, mostly measured as liquid drops and then raised by 28% (the median by which the solid metals' calculated surface energies exceed their liquids' measured surface tensions), were 1.3 J/m² too high on average, and their differences hardly beat predicting none (1.15 against 1.26 J/m²). The work functions of 41 faces, nearly all of elements, were 0.31 eV off, and 0.11 eV too low on average. Works between other compounds, and the distance, are unchecked. About a fifth of the library was added after this comparison: most of its magnets, ordered alloys and semimetals, every crystal of over 24 atoms, and those with Pr, Nd or a noble gas.", "properties": {"work of separation": {"bar": "missed, with an error in a change of 1.18 J/m², against a bar of 0.45 and 1.44 for predicting no change", "least_change_taken_as_resolved": "1.45 J/m²"}, "contact potential": {"bar": "missed, with an error in a change of 0.41 eV, against a bar of 0.30 and 0.82 for predicting no change", "least_change_taken_as_resolved": "0.45 eV"}}}, "warnings": ["Nothing tests how far the two crystals would react in time, or whether this interface could be grown. Other faces, endings or oxygen contents can give very different values."], "caution": "Some of these results are doubtful; see the notes after them.", "substrate": {"formula": "MoTe2", "space_group": "P2_1/m", "lattice_lengths_A": [6.331, 3.497, 14.167], "face": "(001)", "cells_in_the_ending": 1, "outer_planes_before_relaxing": "Te, Te at 0.6 Å, Mo₂ at 2.1 Å", "on_the_relaxed_bare_face": "each element's outermost atom lies at a depth of 0.0 Å for Te and 1.9 Å for Mo", "bare_work_function_eV": 4.73}, "film": {"formula": "Nb", "space_group": "Im-3m", "lattice_lengths_A": [3.294, 3.294, 3.294], "face": "(110)", "cells_in_the_ending": 1, "outer_planes_before_relaxing": "Nb, Nb at 2.3 Å", "note": "The lattice lengths are the unstrained crystal's, and the bare levels the strained film's.", "bare_work_function_eV": 4.76}, "fit": "9 cells of Nb(110) on 3 of MoTe₂(001), with [3-31] along [1-10], in 66.4 Å² and 81 atoms; the film is strained by +0.8% and −4.6% in the plane and +2.7% along its normal", "values": {"work_of_separation_J_per_m2": 1.72, "shortest_distance_across_A": 2.72, "contact_potential_eV": 0.03}, "standard_errors": {"contact_potential_eV": 0.02}, "definitions": {"work_of_separation_J_per_m2": "The energy to part the interface into two relaxed slabs, with the film still strained.", "shortest_distance_across_A": "The shortest distance between an atom of the substrate and one of the film.", "contact_potential_eV": "The film's work function less the substrate's, on the bare faces that join.", "standard_errors": "Rough allowances for tied endings, a field in a slab, charge in r²SCAN's bands or a semimetal's gap on the k-mesh. They aren't statistical, and leave out the method's own error."}, "search": ["the learned potential PET-MAD, with D3's dispersion, relaxed 32 placings of 2 pairs of endings, and has a work of separation of 1.94 J/m² for this one", "MoTe₂ ends, before relaxing and in one cell of its face, in Te, Te at 0.6 Å, Mo₂ at 2.1 Å"], "other_endings": ["in the same DFT with MoTe₂ ending in another arrangement of the same planes, which ranks 0.00 J/m² behind: contact potential +0.00 eV and work of separation 1.72 J/m², with a bare work function of 4.76 eV for MoTe₂ and Nb–Te nearest across (its joined cell's furthest atom, of Te, moved 0.45 Å)", "another pair of endings ties with the first, in this ranking or in the potential's alone, so its values could have come first"], "bonding": "shortest distance across 2.72 Å (Nb–Te, the film's atom first); contacts within 1.17 times their covalent radii and 0.7 Å of both atoms' shortest: Nb–Te 25.6 per nm² at 2.72–3.46 Å", "structure": {"cell_A": [[3.497, 6.331, 0.0], [-6.995, 6.331, 0.0], [0.0, 0.0, 35.84]], "symbols": "Te Te Mo Mo Te Te Te Te Mo Mo Te Te Te Te Mo Mo Te Te Te Te Mo Mo Te Te Te Te Mo Mo Te Te Te Te Mo Mo Te Te Nb Nb Nb Nb Nb Nb Nb Nb Nb Nb Nb Nb Nb Nb Nb Nb Nb Nb Nb Nb Nb Nb Nb Nb Nb Nb Nb Nb Nb Nb Nb Nb Nb Nb Nb Nb Nb Nb Nb Nb Nb Nb Nb Nb Nb", "substrate_atoms": 36, "positions_from_the_learned_potential_A": [[-0.87, 9.96, 6.55], [-2.62, 6.77, 7.12], [-2.62, 10.63, 8.5], [-0.88, 8.34, 8.7], [-4.38, 5.86, 10.05], [-2.62, 9.0, 10.65], [-6.12, 6.43, 13.51], [-0.83, 9.59, 14.07], [-4.37, 5.74, 15.43], [-2.45, 8.05, 15.61], [-2.6, 10.49, 17.07], [-0.88, 7.29, 17.71], [-4.37, 9.96, 6.55], [-6.12, 6.77, 7.12], [0.88, 4.3, 8.5], [-4.37, 8.34, 8.7], [2.62, 5.86, 10.05], [0.87, 2.67, 10.65], [0.86, 6.38, 13.66], [-4.33, 9.6, 14.15], [2.72, 5.78, 15.53], [0.72, 1.8, 15.58], [0.89, 4.24, 17.15], [-4.38, 7.48, 17.39], [-0.87, 3.63, 6.55], [0.87, 6.77, 7.12], [-2.62, 4.3, 8.5], [-0.88, 2.01, 8.7], [-0.88, 5.86, 10.05], [-2.62, 2.67, 10.65], [-2.63, 6.41, 13.51], [-0.98, 3.29, 14.08], [-0.98, 5.72, 15.53], [0.86, 8.07, 15.73], [-2.7, 4.21, 17.17], [-0.84, 1.13, 17.68], [-2.12, 5.21, 29.29], [-3.28, 6.27, 27.0], [-2.11, 5.21, 24.61], [-3.24, 6.26, 22.28], [-2.1, 5.23, 19.83], [-1.73, 8.03, 29.29], [-2.89, 9.08, 27.0], [-1.73, 8.02, 24.61], [-2.92, 9.12, 22.29], [-1.79, 8.14, 20.11], [-4.84, 4.51, 29.29], [-6.0, 5.56, 27.0], [-4.83, 4.51, 24.61], [-5.97, 5.53, 22.29], [-4.83, 4.55, 19.73], [-4.45, 7.32, 29.29], [-5.61, 8.38, 27.0], [-4.45, 7.32, 24.61], [-5.65, 8.39, 22.28], [-4.45, 7.33, 20.08], [-4.06, 10.14, 29.29], [1.77, 4.86, 27.0], [-4.06, 10.13, 24.61], [1.75, 4.85, 22.2], [-4.04, 10.15, 19.72], [-0.18, 0.29, 29.29], [-1.34, 1.34, 27.0], [-0.17, 0.29, 24.61], [-1.37, 1.35, 22.19], [-0.14, 0.2, 20.13], [0.21, 3.1, 29.29], [-0.95, 4.16, 27.0], [0.22, 3.1, 24.61], [-0.95, 4.15, 22.15], [0.22, 3.08, 19.8], [0.6, 5.92, 29.29], [-0.56, 6.97, 27.0], [0.61, 5.91, 24.61], [-0.54, 6.97, 22.19], [0.61, 5.84, 19.78], [-2.51, 2.4, 29.29], [-3.67, 3.45, 27.0], [-2.5, 2.4, 24.61], [-3.64, 3.47, 22.18], [-2.53, 2.44, 19.68]], "relaxed_positions_A": [[-0.87, 9.96, 6.55], [-2.62, 6.77, 7.12], [-2.62, 10.63, 8.5], [-0.88, 8.34, 8.7], [-4.38, 5.86, 10.05], [-2.62, 9.0, 10.65], [-6.12, 6.43, 13.56], [-0.8, 9.62, 14.08], [-4.32, 5.75, 15.45], [-2.4, 8.08, 15.62], [-2.56, 10.51, 17.11], [-0.85, 7.31, 17.71], [-4.37, 9.96, 6.55], [-6.12, 6.77, 7.12], [0.88, 4.3, 8.5], [-4.37, 8.34, 8.7], [2.62, 5.86, 10.05], [0.87, 2.67, 10.65], [0.89, 6.34, 13.69], [-4.33, 9.58, 14.2], [2.74, 5.77, 15.58], [0.68, 1.8, 15.61], [0.9, 4.24, 17.24], [-4.36, 7.51, 17.38], [-0.87, 3.63, 6.55], [0.87, 6.77, 7.12], [-2.62, 4.3, 8.5], [-0.88, 2.01, 8.7], [-0.88, 5.86, 10.05], [-2.62, 2.67, 10.65], [-2.6, 6.45, 13.52], [-0.96, 3.31, 14.09], [-1.0, 5.74, 15.53], [0.89, 8.07, 15.74], [-2.66, 4.21, 17.17], [-0.84, 1.13, 17.71], [-2.13, 5.22, 29.35], [-3.3, 6.27, 27.06], [-2.13, 5.22, 24.67], [-3.27, 6.25, 22.33], [-2.12, 5.21, 19.86], [-1.75, 8.03, 29.35], [-2.91, 9.09, 27.06], [-1.74, 8.03, 24.67], [-2.93, 9.11, 22.34], [-1.83, 8.1, 20.13], [-4.85, 4.52, 29.35], [-6.02, 5.57, 27.06], [-4.85, 4.51, 24.67], [-5.98, 5.55, 22.36], [-4.86, 4.57, 19.82], [-4.47, 7.33, 29.35], [-5.63, 8.38, 27.06], [-4.46, 7.33, 24.67], [-5.66, 8.39, 22.33], [-4.47, 7.33, 20.1], [-4.08, 10.14, 29.35], [1.75, 4.87, 27.06], [-4.07, 10.14, 24.67], [1.74, 4.86, 22.24], [-4.08, 10.15, 19.83], [-0.19, 0.3, 29.35], [-1.35, 1.35, 27.06], [-0.19, 0.29, 24.67], [-1.38, 1.36, 22.27], [-0.14, 0.23, 20.19], [0.2, 3.11, 29.35], [-0.97, 4.16, 27.06], [0.2, 3.11, 24.67], [-0.97, 4.16, 22.22], [0.2, 3.09, 19.87], [0.59, 5.92, 29.35], [-0.58, 6.98, 27.06], [0.59, 5.92, 24.67], [-0.57, 6.98, 22.26], [0.61, 5.85, 19.83], [-2.52, 2.41, 29.35], [-3.69, 3.46, 27.06], [-2.52, 2.4, 24.67], [-3.66, 3.47, 22.22], [-2.54, 2.46, 19.75]], "largest_force_eV_per_A": 0.044}, "notes_on_the_results": {"warnings": ["MoTe₂ has few states at its Fermi level, which its faces, strain or doping can therefore move, and it's calculated without spin–orbit coupling."]}, "run_times": ["structure search with the learned potential PET-MAD and D3 (81 atoms): 73 s on 16 vCPUs (Intel Xeon).", "r²SCAN+rVV10 relaxation of a slab in our DFT code, 5 runs (36 to 81 atoms): 14 to 94 s each on 16 vCPUs (AMD EPYC).", "r²SCAN+rVV10 single point of a slab in our DFT code, 2 runs (81 atoms): 139 to 169 s each on 60 vCPUs (AMD EPYC).", "r²SCAN+rVV10 single point of a slab in our DFT code, 3 runs (36 to 45 atoms): 66 to 76 s each on 16 vCPUs (AMD EPYC)."]}